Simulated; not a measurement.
{"formula": "SmAgAs2", "space_group": "Pnma", "property": "optical response and colour of a metal", "method": {"name": "r²SCAN", "program": "our DFT code", "known_error": "In our tests on 21 metals, its reflectance near 633 nm missed the measured one by 4 percentage points in the median, but by 19 to 28 in copper, TiN and AuAl₂, and in an earlier test by 38 in VN."}, "notes": ["The spectrum is that of independent particles, without local fields or spin–orbit coupling. The free electrons' damping isn't calculated, but taken as 0.1 eV. The transitions between bands are smeared by 0.1 eV, and their lifetimes, which would smooth peaks and dips, are left out.", "A reflectance is a flat surface's at normal incidence, and the colour is that of its mirror reflection in daylight. They and ε are means over polarisations. The film is free-standing and has that mean ε, and the sunlight is AM1.5G. The sphere is far smaller than the wavelength, and a value for a range is a mean over photon energy.", "r²SCAN puts the filled d bands of Ag too high, so any transitions from them begin too low, in a true metal by some tenths of an eV. The 4f electrons of Sm are held in the core, so every transition from or to them is missing.", "The lowest plasmon is taken as the first energy at which ε₁ rises through zero with an ε₂ under 2, or under 5 if that zero is sharp. The strongest peak of energy loss can lie far higher. Over 8 eV ε₁ often grazes zero, so the plasmon can be many eV wide, and another zero could have counted. Its energy hasn't been tested against measurement.", "The remaining notes are on the crystal's structure and ground state.", "Sm is calculated as trivalent, with its 4f electrons held in the core, so their moment and levels are left out. Its PAW file is pslibrary's, regenerated with an added f projector that was set by agreement with VASP."], "structure": {"cell": {"a": 21.194, "b": 3.994, "c": 4.03}, "sites": [["Sm", "4c", 0.1143, 0.25, 0.2287], ["Ag", "4c", 0.2501, 0.25, 0.7272], ["As", "4c", 0.0017, 0.25, 0.7024], ["As", "4c", 0.3402, 0.25, 0.2281]], "relaxed_in": "r²SCAN", "starting_structure": "a calculated one from the Materials Project"}, "values": {"unscreened_plasma_energy_of_free_electrons_eV": 2.36, "least_unscreened_plasma_energy_over_polarisations_eV": 0.76, "polarisation_of_plasmon_and_onset": "along b", "lowest_plasmon_eV": 14.94, "interband_onset_eV": null, "reflectance_percent": {"450 nm": 48, "550 nm": 48, "633 nm": 47, "650 nm": 47}, "permittivity_at_633_nm": {"ε1": 11, "ε2": 18}, "interband_ε2": {"0.5 eV": 15, "0.75 eV": 11, "1 eV": 12, "1.25 eV": 16, "1.5 eV": 19, "2 eV": 18, "3 eV": 14, "5 eV": 9.0}, "colour_CIELAB": {"L*": 75, "a*": -1, "b*": 0, "C*": 1}, "sunlight_absorbed_by_an_opaque_piece_percent": 53, "daylight_through_a_10_nm_film_percent": 23, "width_of_hyperbolic_range_eV": 0.02, "absorption_of_a_small_sphere_in_water_um2_per_um3": {"400 to 700 nm": 12, "700 to 1350 nm": 3.5}, "mean_interband_ε2_from_800_to_2500_nm": 14}, "ground_state": {"method": "r²SCAN", "program": "our DFT code", "energy_above_hull_meV_per_atom": 5, "magnetic_order_without_4f_moments": "none"}, "notes_on_the_results": {"notes": ["The free electrons' plasma energy is 2.36 eV (0.8 along a, 3.3 along b and 2.2 along c). The plasmon is given for light polarised along b, where the crystal conducts best. That polarisation's ε₁ first rises through zero at 0.73 eV, but with an ε₂ of 22 that is too damped to count as a plasmon. The lowest zero that is sharp, or has little loss, is the plasmon at 14.94 eV.", "Up to 8 eV, the mean ε₂ of the transitions between bands has a local peak of 19 at 2.4 eV. For light polarised along b, the ε₂ of the transitions between bands is already over 1 at 0.3 eV, the lowest energy that is looked at, so no onset is given. A clear window, in which it stays under 1 just above the plasmon, is looked for only where the plasmon lies under 5 eV.", "At 633 nm, depending on the polarisation, it reflects 45% along a, 48% along b and 49% along c, a contrast of 3 points by the unrounded values.", "The absorption of a small sphere of it in water has no strong, clear peak between 0.5 and 5 eV, but rises to 55 μm² per μm³ by 5 eV. The sphere's plasmon needs ε₁ near −3.5 and a small ε₂.", "From 4.04 eV to 5.39 eV, ε₁ is negative for one polarisation and positive for another, and that is the widest of several such stretches. But to count as hyperbolic it has to be larger in size than ε₂ in both, and no such range is 0.05 eV wide. Within that stretch it comes nearest at 4.76 eV, where ε is 1.7 + 8.7i along a, −3.7 + 10i along b and −3.0 + 9.9i along c."]}, "run_times": {"this_property": ["Our DFT code, r²SCAN single point with independent-particle optics (16 atoms, 216 k-points, 108-point k-mesh for the optics, 239 bands, k·p interpolation between the k-points): 91 s on 16 vCPUs (AMD EPYC)."]}}